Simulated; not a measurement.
{"formula": "Nb3Rh4In", "space_group": "Pmma", "property": "electric field gradients and quadrupole couplings", "method": {"name": "r²SCAN", "program": "dft", "known_error": "In our tests on 74 crystals, 83 quadrupole couplings of various elements lay typically 10% from the measured ones, and within 25% four times in five, though small ones can be far off."}, "notes": ["The gradients are for atoms at rest. Vzz is the tensor's principal value of largest size. A coupling is the size of eQVzz/h, for the isotope's tabulated quadrupole moment Q (Stone, IAEA, INDC(NDS)-0833, 2021). A site's number counts its element's sites in the structure's order.", "Spin–orbit coupling is left out, which can move the gradients at and beside In. In our tests it moved some heavy elements' by next to nothing, and Bi's in Bi₂Se₃ by over half."], "caution": "Some of these results are doubtful; see the notes after them.", "values": {"sites": {"Nb1": {"Vzz_1e21_V_per_m2": 4.83, "asymmetry": 0.56, "isotope": "93Nb", "quadrupole_coupling_size_MHz": 37.4, "highest_NQR_line_MHz": 6.07}, "Nb2": {"Vzz_1e21_V_per_m2": null}, "Nb3": {"Vzz_1e21_V_per_m2": -5.73, "asymmetry": 0.03, "isotope": "93Nb", "quadrupole_coupling_size_MHz": 44.3, "highest_NQR_line_MHz": 7.39}, "Rh1": {"Vzz_1e21_V_per_m2": 3.23, "asymmetry": 0.36}, "Rh2": {"Vzz_1e21_V_per_m2": 1.35, "asymmetry": 0.69}, "In": {"Vzz_1e21_V_per_m2": 2.87, "asymmetry": 0.29, "Vzz_axis": "at 71° to its shortest bond (to Rh)", "isotope": "115In", "quadrupole_coupling_size_MHz": 53.6, "highest_NQR_line_MHz": 8.88}}}, "structure": {"cell": {"a": 9.161, "b": 5.77, "c": 4.809}, "sites": [["Nb", "2a", 0, 0, 0], ["Nb", "2e", 0.25, 0, 0.3855], ["Nb", "2f", 0.25, 0.5, 0.3953], ["Rh", "4h", 0, 0.2451, 0.5], ["Rh", "4k", 0.25, 0.2474, 0.8738], ["In", "2b", 0, 0.5, 0]], "relaxed_in": "r²SCAN", "starting_structure": "a calculated one from the Alexandria database"}, "ground_state": {"method": "r²SCAN", "program": "dft", "energy_above_hull_meV_per_atom": 50, "magnetic_order": "none"}, "notes_on_the_results": {"notes": ["In 10²¹ V/m², Vzz comes out as −0.1 (asymmetry 0.60) at Nb2. That isn't given as a value, since it changes much with the k-points.", "By Löwdin's projections, In's p orbital along the axis of Vzz holds 0.82 electrons, and the two across it 0.83 each on average. These counts move charge from anions to cations, so they compare only between sites with like neighbours, and to about 0.03 electron. In our tests an imbalance of under 0.2 electron followed the gradient poorly.", "At Nb1, Nb3, Rh1 and Rh2, a coarser mesh of k-points may change the gradient by up to a quarter, or by 0.04 × 10²¹ V/m² where it is small."]}, "run_times": {"this_property": ["r²SCAN single point with electric field gradients, 2 runs (16 atoms): 10 s (336 k-points) and 14 s (720 k-points) on 16 vCPUs (AMD EPYC).", "r²SCAN single point (16 atoms, 336 k-points): 22 s on 16 vCPUs (Intel Xeon).", "Together these used 12 vCPU-minutes."]}}